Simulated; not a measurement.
{"series": "Core levels after adsorption of the dimethylaminosilanes on amorphous Al₂O₃ with 7.2 OH per nm²", "what_changes": "the number of amino groups", "about": "These values are gathered from the members' own records, and the series may have further members that aren't given here. A pair of members is compared in the methods that have both. The methods disagree on it if two put it in opposite orders, each by more than any stated margin, and it's otherwise too close to tell if one is within that margin. Signs are counted likewise. A percentage is null where the mean size is within the margin. Agreement between methods doesn't show that they're right.", "quantities": [{"quantity": "Si 2p3/2 binding energy from the clean face's vacuum level, in eV", "methods_and_checks": ["Plane-wave PAW DFT in VASP 6.6.1, as the difference of total energies with and without a core hole, corrected on a surface for the hole's periodic images. Each functional takes the same structure, which r²SCAN+rVV10 in our DFT code relaxed, mostly from a learned potential's proposal. Each element's binding energies are tied to one measured line, so the functionals' agreement on their size shows little, and it's their changes between members that test them. The runs have a frozen core, and on our test molecules r²SCAN's 2p shifts of Al, Si, P and S were on average 6 to 7% larger than all-electron PySCF's, by up to 0.6 eV, and some metals' were off by as large a share or more. A small shift whose initial- and final-state parts nearly cancel can be off by a larger one. A member with unlike atoms of an element gives the sort that its note names. Unless the quantity names an element, that atom can be of another element from one member to the next, as the one that binds comes first. Outside metals each face has its own zero, its vacuum level, so a change of binding energy between faces includes that of their potentials, and spectra wouldn't show it as it stands. Members can differ in their site and coverage, and their own records have the known errors."], "members": [{"member": "SiH2(NMe2)2", "note": "2p3/2 of Si in SiH2(NMe2)2, bonded to 2 H and 2 N; its sort is unchecked against measurements", "r²SCAN": 106.77, "HSE06": 106.85, "PBEsol": 106.63}, {"member": "SiH(NMe2)3", "note": "2p3/2 of Si in SiH(NMe2)3, bonded to H and 3 N; its sort is unchecked against measurements", "r²SCAN": 107.05, "HSE06": 107.13, "PBEsol": 106.91}], "agreement": {"margin": 0.1, "all methods": {"on_each_member's_sign": {"agree": 2, "disagree": 0}, "on_each_pair's_order": {"agree": 1, "disagree": 0}}, "HSE06 against r²SCAN": {"on_each_member's_sign": {"agree": 2, "disagree": 0}, "on_each_pair's_order": {"agree": 1, "disagree": 0}, "mean_difference": 0.08, "mean_absolute_difference_as_percent_of_the_mean_size": 0.1, "mean_absolute_difference_in_changes_between_members_as_percent_of_their_mean_size": 0.0}, "PBEsol against r²SCAN": {"on_each_member's_sign": {"agree": 2, "disagree": 0}, "on_each_pair's_order": {"agree": 1, "disagree": 0}, "mean_difference": -0.14, "mean_absolute_difference_as_percent_of_the_mean_size": 0.1, "mean_absolute_difference_in_changes_between_members_as_percent_of_their_mean_size": 0.0}}}, {"quantity": "shift of the named atom's line from the free molecule's, in eV", "methods_and_checks": ["Plane-wave PAW DFT in VASP 6.6.1, as the difference of total energies with and without a core hole, corrected on a surface for the hole's periodic images. Each functional takes the same structure, which r²SCAN+rVV10 in our DFT code relaxed, mostly from a learned potential's proposal. Each element's binding energies are tied to one measured line, so the functionals' agreement on their size shows little, and it's their changes between members that test them. The runs have a frozen core, and on our test molecules r²SCAN's 2p shifts of Al, Si, P and S were on average 6 to 7% larger than all-electron PySCF's, by up to 0.6 eV, and some metals' were off by as large a share or more. A small shift whose initial- and final-state parts nearly cancel can be off by a larger one. A member with unlike atoms of an element gives the sort that its note names. Unless the quantity names an element, that atom can be of another element from one member to the next, as the one that binds comes first. Outside metals each face has its own zero, its vacuum level, so a change of binding energy between faces includes that of their potentials, and spectra wouldn't show it as it stands. Members can differ in their site and coverage, and their own records have the known errors."], "members": [{"member": "SiH2(NMe2)2", "note": "2p3/2 of Si in SiH2(NMe2)2, bonded to 2 H and 2 N; counted from free SiH2(NMe2)2's Si bonded to 2 H and 2 N; its sort is unchecked against measurements", "r²SCAN": 0.43, "HSE06": 0.47, "PBEsol": 0.35}, {"member": "SiH(NMe2)3", "note": "2p3/2 of Si in SiH(NMe2)3, bonded to H and 3 N; counted from free SiH(NMe2)3's Si bonded to H and 3 N; its sort is unchecked against measurements", "r²SCAN": 0.89, "HSE06": 0.93, "PBEsol": 0.82}], "agreement": {"margin": 0.1, "all methods": {"on_each_member's_sign": {"agree": 2, "disagree": 0}, "on_each_pair's_order": {"agree": 1, "disagree": 0}}, "HSE06 against r²SCAN": {"on_each_member's_sign": {"agree": 2, "disagree": 0}, "on_each_pair's_order": {"agree": 1, "disagree": 0}, "mean_difference": 0.04, "mean_absolute_difference_as_percent_of_the_mean_size": 6.1, "mean_absolute_difference_in_changes_between_members_as_percent_of_their_mean_size": 0.0}, "PBEsol against r²SCAN": {"on_each_member's_sign": {"agree": 2, "disagree": 0}, "on_each_pair's_order": {"agree": 1, "disagree": 0}, "mean_difference": -0.075, "mean_absolute_difference_as_percent_of_the_mean_size": 11.4, "mean_absolute_difference_in_changes_between_members_as_percent_of_their_mean_size": 2.2}}}, {"quantity": "N 1s binding energy from the clean face's vacuum level, in eV", "methods_and_checks": ["Plane-wave PAW DFT in VASP 6.6.1, as the difference of total energies with and without a core hole, corrected on a surface for the hole's periodic images. Each functional takes the same structure, which r²SCAN+rVV10 in our DFT code relaxed, mostly from a learned potential's proposal. Each element's binding energies are tied to one measured line, so the functionals' agreement on their size shows little, and it's their changes between members that test them. The runs have a frozen core, and on our test molecules r²SCAN's 2p shifts of Al, Si, P and S were on average 6 to 7% larger than all-electron PySCF's, by up to 0.6 eV, and some metals' were off by as large a share or more. A small shift whose initial- and final-state parts nearly cancel can be off by a larger one. A member with unlike atoms of an element gives the sort that its note names. Unless the quantity names an element, that atom can be of another element from one member to the next, as the one that binds comes first. Outside metals each face has its own zero, its vacuum level, so a change of binding energy between faces includes that of their potentials, and spectra wouldn't show it as it stands. Members can differ in their site and coverage, and their own records have the known errors."], "members": [{"member": "SiH2(NMe2)2", "note": "1s of N in SiH2(NMe2)2, bonded to 2 C and Si, and to Al of the surface; its sort is unchecked against measurements", "r²SCAN": 404.81, "HSE06": 404.89, "PBEsol": 404.87}, {"member": "SiH(NMe2)3", "note": "1s of N in SiH(NMe2)3, bonded to 2 C and Si, and to Al of the surface; its sort is unchecked against measurements", "r²SCAN": 404.98, "HSE06": 405.06, "PBEsol": 405.04}], "agreement": {"margin": 0.1, "all methods": {"on_each_member's_sign": {"agree": 2, "disagree": 0}, "on_each_pair's_order": {"agree": 1, "disagree": 0}}, "HSE06 against r²SCAN": {"on_each_member's_sign": {"agree": 2, "disagree": 0}, "on_each_pair's_order": {"agree": 1, "disagree": 0}, "mean_difference": 0.08, "mean_absolute_difference_as_percent_of_the_mean_size": 0.0, "mean_absolute_difference_in_changes_between_members_as_percent_of_their_mean_size": 0.0}, "PBEsol against r²SCAN": {"on_each_member's_sign": {"agree": 2, "disagree": 0}, "on_each_pair's_order": {"agree": 1, "disagree": 0}, "mean_difference": 0.06, "mean_absolute_difference_as_percent_of_the_mean_size": 0.0, "mean_absolute_difference_in_changes_between_members_as_percent_of_their_mean_size": 0.0}}}, {"quantity": "C 1s binding energy from the clean face's vacuum level, in eV", "methods_and_checks": ["Plane-wave PAW DFT in VASP 6.6.1, as the difference of total energies with and without a core hole, corrected on a surface for the hole's periodic images. Each functional takes the same structure, which r²SCAN+rVV10 in our DFT code relaxed, mostly from a learned potential's proposal. Each element's binding energies are tied to one measured line, so the functionals' agreement on their size shows little, and it's their changes between members that test them. The runs have a frozen core, and on our test molecules r²SCAN's 2p shifts of Al, Si, P and S were on average 6 to 7% larger than all-electron PySCF's, by up to 0.6 eV, and some metals' were off by as large a share or more. A small shift whose initial- and final-state parts nearly cancel can be off by a larger one. A member with unlike atoms of an element gives the sort that its note names. Unless the quantity names an element, that atom can be of another element from one member to the next, as the one that binds comes first. Outside metals each face has its own zero, its vacuum level, so a change of binding energy between faces includes that of their potentials, and spectra wouldn't show it as it stands. Members can differ in their site and coverage, and their own records have the known errors."], "members": [{"member": "SiH2(NMe2)2", "note": "1s of C in SiH2(NMe2)2, bonded to 3 H and N; its sort is unchecked against measurements", "r²SCAN": 291.11, "HSE06": 291.16, "PBEsol": 291.0}, {"member": "SiH(NMe2)3", "note": "1s of C in SiH(NMe2)3, bonded to 3 H and N; its sort is unchecked against measurements", "r²SCAN": 291.32, "HSE06": 291.36, "PBEsol": 291.22}], "agreement": {"margin": 0.1, "all methods": {"on_each_member's_sign": {"agree": 2, "disagree": 0}, "on_each_pair's_order": {"agree": 1, "disagree": 0}}, "HSE06 against r²SCAN": {"on_each_member's_sign": {"agree": 2, "disagree": 0}, "on_each_pair's_order": {"agree": 1, "disagree": 0}, "mean_difference": 0.045, "mean_absolute_difference_as_percent_of_the_mean_size": 0.0, "mean_absolute_difference_in_changes_between_members_as_percent_of_their_mean_size": 4.8}, "PBEsol against r²SCAN": {"on_each_member's_sign": {"agree": 2, "disagree": 0}, "on_each_pair's_order": {"agree": 1, "disagree": 0}, "mean_difference": -0.105, "mean_absolute_difference_as_percent_of_the_mean_size": 0.0, "mean_absolute_difference_in_changes_between_members_as_percent_of_their_mean_size": 4.8}}}, {"quantity": "shift from the substrate's own line, of a surface atom that the species has changed, in eV", "methods_and_checks": ["Plane-wave PAW DFT in VASP 6.6.1, as the difference of total energies with and without a core hole, corrected on a surface for the hole's periodic images. Each functional takes the same structure, which r²SCAN+rVV10 in our DFT code relaxed, mostly from a learned potential's proposal. Each element's binding energies are tied to one measured line, so the functionals' agreement on their size shows little, and it's their changes between members that test them. The runs have a frozen core, and on our test molecules r²SCAN's 2p shifts of Al, Si, P and S were on average 6 to 7% larger than all-electron PySCF's, by up to 0.6 eV, and some metals' were off by as large a share or more. A small shift whose initial- and final-state parts nearly cancel can be off by a larger one. A member with unlike atoms of an element gives the sort that its note names. Unless the quantity names an element, that atom can be of another element from one member to the next, as the one that binds comes first. Outside metals each face has its own zero, its vacuum level, so a change of binding energy between faces includes that of their potentials, and spectra wouldn't show it as it stands. Members can differ in their site and coverage, and their own records have the known errors."], "members": [{"member": "SiH2(NMe2)2", "note": "2p3/2 of surface Al bonded to 5 O, and to N of the species; its sort is unchecked against measurements", "r²SCAN": 0.58, "HSE06": 0.6, "PBEsol": 0.53}, {"member": "SiH(NMe2)3", "note": "2p3/2 of surface Al bonded to 5 O, and to N of the species; its sort is unchecked against measurements", "r²SCAN": 0.64, "HSE06": 0.67, "PBEsol": 0.59}], "agreement": {"margin": 0.1, "all methods": {"on_each_member's_sign": {"agree": 2, "disagree": 0}, "on_each_pair's_order": {"agree": 0, "disagree": 0, "too_close_to_tell": 1}}, "HSE06 against r²SCAN": {"on_each_member's_sign": {"agree": 2, "disagree": 0}, "on_each_pair's_order": {"agree": 0, "disagree": 0, "too_close_to_tell": 1}, "mean_difference": 0.025, "mean_absolute_difference_as_percent_of_the_mean_size": 4.1, "mean_absolute_difference_in_changes_between_members_as_percent_of_their_mean_size": null}, "PBEsol against r²SCAN": {"on_each_member's_sign": {"agree": 2, "disagree": 0}, "on_each_pair's_order": {"agree": 0, "disagree": 0, "too_close_to_tell": 1}, "mean_difference": -0.05, "mean_absolute_difference_as_percent_of_the_mean_size": 8.2, "mean_absolute_difference_in_changes_between_members_as_percent_of_their_mean_size": null}}}]}